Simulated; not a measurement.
{"formula": "LuVO4", "space_group": "I4_1/amd", "property": "relaxed structure and ground state", "method": {"name": "PBE", "program": "dft", "in_general": "The crystal is relaxed with density functional theory in a plane-wave PAW code, using PBE, a GGA functional, with spin. DFT starts from a learned potential's guess (PET-MAD or PET-OMat) where that lies near the starting structure, and from the starting structure too where the guess goes far. A few collinear magnetic orders are tried wherever a moment survives, and the relaxation keeps the starting symmetry unless such an order lowers it. All this is at 0 K, for perfectly ordered crystals, without zero-point energy, spin–orbit coupling, a Hubbard U or long-range dispersion forces."}, "values": {"volume_Å3_per_atom": 13.11, "density_g_per_cm3": 6.12, "formation_energy_eV_per_atom": -2.985, "band_gap_eV": 2.9, "least_direct_gap_eV": 2.9, "magnetic_order": "none"}, "structure": {"origin_choice": 2, "cell": {"a": 7.092, "c": 6.257}, "sites": [["Lu", "4a", 0, 0.75, 0.125], ["V", "4b", 0, 0.25, 0.375], ["O", "16h", 0, 0.0634, 0.1999]], "relaxed_in": "PBE", "starting_structure": "a measured one from the Crystallography Open Database", "before_relaxation": {"space_group": "I4_1/amd", "origin_choice": 2, "cell": {"a": 7.023, "c": 6.23}, "sites": [["Lu", "4a", 0, 0.75, 0.125], ["V", "4b", 0, 0.25, 0.375], ["O", "16h", 0, 0.0638, 0.2039]]}}, "measured": ["Measured at 298 K: a = 7.023 Å and c = 6.230 Å (Patwe et al., American Mineralogist, 2009; COD 9013518). The relaxed volume is 2.4% larger. In the measured cell, the relaxed fractional coordinates put every atom within 0.03 Å of its measured place."], "notes_on_the_results": {"notes": ["Relaxed LuVO₄: space group I4_1/amd, 12 atoms in the primitive cell, 13.11 Å³ per atom, 6.12 g/cm³", "Neighbours: Lu has 8 O (4 at 2.27 and 4 at 2.43 Å) [distorted LuO₈ triangular dodecahedron]. V has 4 O at 1.72 Å [VO₄ tetrahedron, angles 101 to 114°]. O has 1 V at 1.72 Å and 2 Lu at 2.27 and 2.43 Å. The shortest Lu–V distance is 3.13 Å, Lu–Lu 3.88 Å and V–V 3.88 Å.", "Formation energy: −2.985 eV per atom, from hcp Lu (space group P6_3/mmc), bcc V (space group Im-3m) and O₂ molecules.", "Magnetism: no moments survive from a start with parallel spins.", "Band gap (PBE): 2.90 eV, direct, at Γ."]}, "run_times": {"this_calculation": ["PBE single point, 2 runs (12 atoms): 8 s (256 k-points) and 25 s (4×4×4 k-mesh, spin-polarised) on 4 vCPUs.", "PBE relaxation (12 atoms, 4×4×4 k-mesh, 6 steps): 12 s on 4 vCPUs (AMD EPYC).", "PBE single point with band energies, 2 runs (12 atoms, 4×4×4 k-mesh): 5 s (bands at 4 k-points) and 9 s (bands at 60 k-points) on 4 vCPUs (AMD EPYC).", "Together these used 3.9 vCPU-minutes."]}}